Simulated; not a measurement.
{"formula": "MoAl12", "space_group": "Im-3", "property": "surface energy and work function", "of": {"face": "(1 1 0)", "termination": "half a plane of Al, with 2 Al at 1.06 Å and 2 Al at 1.70 Å beneath it as cut"}, "method": {"name": "r²SCAN on a slab", "program": "dft", "known_error": "In our r²SCAN tests, work functions were 0.2 eV too low on average and up to 0.7 (37 faces of 16 crystals), and five elements' mean surface energies within 21% of measurement; compounds' are untested."}, "notes": ["The surface stress is rough: in our test on one face of a metal, it went from 0.8 to 1.9 N/m with the mesh and the thickness.", "The cut leaves half of one plane on each side, and a face that ends in a whole plane can have very different values.", "The cut breaks 39.8 Al–Al (2.77 to 2.90 Å) and 5.0 Mo–Al (2.71 Å) bonds per nm², for the two new faces together.", "The slab is bare and stoichiometric. A learned potential (PET-OMat) chose its cut and starting positions, from which r²SCAN relaxed it. A reconstruction may have been missed, and no other thickness was tried."], "values": {"surface_energy_J_per_m2": 1.18, "work_function_eV": 4.02, "tensile_surface_stress_averaged_over_directions_N_per_m": -0.4, "outer_atoms_move_out_from_slab_middle_A": {"Al": -0.43}}, "structure": {"cell": {"a": 7.536}, "sites": [["Mo", "2a", 0, 0, 0], ["Al", "24g", 0, 0.1867, 0.3073]], "relaxed_in": "r²SCAN", "starting_structure": "a calculated one from the Materials Project", "slab": {"atoms": 26, "thickness_A": 10.7, "surface_cell": {"a": 6.53, "b": 6.53, "gamma": 109.5}}}, "ground_state": {"method": "r²SCAN", "program": "dft", "energy_above_hull_meV_per_atom": 15, "magnetic_order": "none"}, "notes_on_the_results": {"notes": ["Another cut of this face gives 1.32 J/m², as the mean of its two sides."]}, "run_times": {"this_property": ["The learned potential PET-OMat, first guess at the structure, which DFT may not use (13 atoms): 9 s on 4 vCPUs (Intel Xeon).", "The learned potential PET-OMat, screening and relaxations of candidate slabs, 4 runs: from 31 s (at most 112 atoms, 1 face) to 2.4 min (at most 112 atoms, 8 faces) on 16 vCPUs (Intel Xeon), summing to 4.9 min.", "r²SCAN relaxation in a fixed cell, 5 runs (cell with vacuum): from 24 s (26 atoms, 36 k-points, 5 steps) to 11 min (52 atoms, 24 k-points, 16 steps) on 16 vCPUs, summing to 17 min.", "r²SCAN single point, 8 runs: from 13 s (13 atoms, 1,152 k-points) to 76 s (52 atoms, 54 k-points, cell with vacuum) on 16 vCPUs, summing to 4.7 min.", "Together these used 7.1 vCPU-hours.", "These runs were for 5 cuts of its faces together."]}}